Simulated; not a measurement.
{"formula": "TiPt2Cu", "space_group": "Pmmn", "property": "Bader charges", "method": {"name": "r²SCAN, with Bader's analysis of the density", "program": "our DFT code", "known_error": "In our tests on over 100 crystals, our DFT code's and VASP's mean charges of an element differed by 0.01 e in the median, and by about 0.3 e at most, in perchlorates, where our DFT code's match a calculation with all the electrons."}, "notes": ["A Bader charge is not an oxidation state: in a salt it's usually smaller, and in an alloy it also counts how the atoms share the space.", "Our own script averages the atoms' charges, and gives any maximum of the density on a bond between two like atoms of a non-metal or metalloid to those atoms.", "Electrons between the atoms, as in an electride, count as an atom's unless the density has a maximum there.", "The values leave out spin–orbit coupling."], "caution": "The crystal's structure or ground state is in some doubt; see the notes after the results.", "values": {"mean_charges_e": {"Ti": 1.64, "Pt": -0.89, "Cu": 0.14}, "mean_basin_volumes_Å3": {"Ti": 8.9, "Pt": 18.6, "Cu": 11.1}}, "structure": {"origin_choice": 2, "cell": {"a": 4.449, "b": 5.486, "c": 4.679}, "sites": [["Ti", "2a", 0.25, 0.25, 0.1653], ["Pt", "4e", 0.25, 0.0007, 0.6853], ["Cu", "2b", 0.25, 0.75, 0.1813]], "relaxed_in": "r²SCAN", "starting_structure": "a calculated one from the Alexandria database"}, "ground_state": {"method": "r²SCAN", "program": "our DFT code", "energy_above_hull_meV_per_atom": 17, "magnetic_order": "none"}, "notes_on_the_results": {"notes": ["The remaining notes are on the crystal's structure and ground state.", "The crystal lies 17 meV per atom above another structure of this formula, one from Alexandria in space group I4/mmm."]}, "run_times": {"this_property": ["Our DFT code, r²SCAN single point with Bader charges (8 atoms, 784 k-points): 36 s on 4 vCPUs (Intel Xeon)."]}}